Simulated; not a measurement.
{"fragment": "SiH3CH3", "formula": "SiCH6", "covered_by": "Co*, 24 in the cell, or 20.5 a nm²", "face": "CoSi(100)", "about": "Part of a network of reactions for the thermal atomic layer deposition of CoSi on itself. The slab was cut from the crystal at rev-vdW-DF2's lattice (a = 4.419 Å), and is 7.5 Å thick, with its lowest 50% of atoms held and Co and Si outermost. In rev-vdW-DF2 it had the lowest surface energy, by only 1 to 3%, of 29 endings of 6 low-index faces that aren't polar, each in its smallest cell, at chemical potentials midway between those of the film's equilibria with its two neighbouring solids. In rev-vdW-DF2's tests of this slab with Cl, CO and an adatom, a finer k-mesh than the energies' moved an energy of adsorption by up to 0.008 eV (0.5%), a wider cell (where the site was the same) by 0.005 eV (0.3%), and more held layers by 0.01 eV (0.7%), where the percentages are of those energies' mean size. The clean slab has no moment in rev-vdW-DF2, but r²SCAN+rVV10 has a magnetic state that is 20 meV an atom lower, which isn't used.", "method": "Plane-wave PAW DFT in our DFT code. rev-vdW-DF2 made the structures and vibrations, from starts that learned potentials proposed, and r²SCAN+rVV10, optB88-vdW and RPBE are single points on those structures. optB88-vdW is close kin to rev-vdW-DF2, so their agreement shows little. RPBE has no dispersion, so it binds large fragments too weakly, to the slab and to each other. A star marks what is adsorbed. Energies are electronic, with no zero-point energy unless they say so. PET-MAD ran with D3 dispersion. The slab is Co48Si48, with its lowest 48 atoms held, in a cell of 1.17 nm² by 27.5 Å, with a dipole correction. Its k-mesh is 2×2 shifted for structures and 3×3 for energies, which are extrapolated from a Gaussian smearing of 0.2 eV. Each energy had a search for lower electronic states. rev-vdW-DF2's also tested for a magnet, and the other methods have spin only where it found one. In a bond or a structure the slab's atoms are marked (s) and the layer's (l), and z is from the slab's highest atom under the layer alone. Atoms count as bonded within 1.22 times the sum of their covalent radii plus 0.1 Å, and hollows of different stacking aren't told apart. Wavenumbers are with the slab held still, so by the reduced mass the stretch of a bond to one of its atoms is too low, by up to about half where that atom is much the lighter. The layer is held still too, so the stretch of a heavy atom's bond to one of its light atoms can be several times too low. The layer serves as the surface. Its atoms stay near their places in the lowest arrangement found in which all touch the slab, and none of the slab's moves by over about 1.8 Å. Each energy is taken against that layer alone. Whatever the equation names is added to the whole layer. Whether such a layer would form, or last at a process's temperature, isn't tested here.", "the_layer_alone_in_rev-vdW-DF2": {"copies_by_their_bonds": {"Co to 1 Co and 1 Si": 12, "Co to 2 Co and 3 Si": 6, "Co to 3 Co and 2 Si": 6}, "contacts_of_bonding_length_between_copies": {"Co–Co": 72}}, "known_errors": ["Against 9 binding energies of H, O and small molecules on Ru, Rh and Ir, derived from measurements, the mean absolute error was 0.33 eV (29% of the mean size) in rev-vdW-DF2, 0.49 (43%) in r²SCAN+rVV10, 0.33 (29%) in optB88-vdW and 0.29 (25%) in RPBE. In rev-vdW-DF2, all of them were too strong. RPBE's error is mostly that of NH₃ and two alkanes, which it binds too weakly or not at all. In rev-vdW-DF2, 7 differences between them of over 0.2 eV (0.61 on average) were 25% off, and 100% had the right sign. So rev-vdW-DF2 missed our pass mark (0.2 eV and 25%, with differences under 50% off and 85% right in sign). Trends between faces are barely tested. No measured case had a halogen, a precursor or a large ligand, or was on Mo or a compound.", "That check is of clean faces. Among spectators only two values were checked, water's binding among O on Ru and CO's barrier to burning among O on Rh (with 0.44 of a layer, against the measured 0.5), and the mean absolute error was 0.18 eV (20% of the mean size) in rev-vdW-DF2, 0.33 (37%) in r²SCAN+rVV10, 0.18 (21%) in optB88-vdW and 0.27 (30%) in RPBE. These are too few for a pass.", "A lower arrangement may exist. A fragment that is no step's reactant has seldom had such a start.", "Of 161 random states and tops on covered faces, a search twice as long from another seed found one lower by over 0.1 eV for 29 (18%), by 1.12 eV at most, and only a higher one for 25. It found one for 1 of the 2 that had none.", "In 14 random cases with no spin in the narrower cells, VASP's r²SCAN+rVV10 gave the saddles' heights over their two ends within 0.008 eV of this program's on average (1.0% of their mean size), and 0.04 eV at worst."], "search": "The learned potential PET-MAD relaxed 40 starts, and then 16 changes to the lowest. The starts brought the free molecule down onto the layer, and as that could bond its centre to the surface, 24 more were docked. Another learned potential relaxed the lowest again, with more starts. DFT relaxed 4 of the proposed structures.", "reaction": "SiH3CH3(g) → SiH3CH3*", "its_energy_eV": {"covered": {"rev-vdW-DF2": -1.8, "optB88-vdW": -1.71, "RPBE": -0.94, "signs": "agree"}}, "in_rev-vdW-DF2": {"bonded": "Si to 2 Co; H to 1 Co (×2)", "bonds_to_the_slab_Å": {"Si5–Co(l)": [2.3, 2.31], "H6–Co(l)": [1.54], "H7–Co(l)": [1.56]}, "own_bonds_Å": {"C1–H2": 1.1, "C1–H3": 1.1, "C1–H4": 1.1, "C1–Si5": 1.88, "Si5–H6": 1.77, "Si5–H7": 1.76, "Si5–H8": 1.5}, "bader_charge_e": -0.03, "bader_charges_e": {"C1": -0.7, "H2": 0.01, "H3": 0.02, "H4": 0.02, "Si5": 2.08, "H6": -0.39, "H7": -0.42, "H8": -0.65}, "work_function_eV": {"the_layer_alone": 5.01, "with_it": 4.82}, "moment_of_the_cell_μB": {"the_layer_alone": 41.32, "with_it": 39.62}, "wavenumbers_cm-1": "57 76 106 152 167 268 305 359 647 682 690 750 863 869 931 1222 1392 1393 1661 1728 2119 2931 3007 3018", "structure_Å": "C1 0.00 0.00 5.14; H2 -0.31 -0.86 4.53; H3 -0.85 0.31 5.78; H4 0.82 -0.32 5.80; Si5 0.55 1.43 4.04; H6 2.17 0.82 3.65; H7 -1.02 2.12 3.67; H8 1.00 2.54 4.93; Co(l) -0.63 2.00 2.16; Co(l) 1.82 1.01 2.16"}, "notes": ["So that value says nothing of the layer's effect, and isn't given."], "doubts": ["Some of these results are doubtful; see the notes after them."], "notes_on_the_results": {"doubts": ["SiH3CH3* has a moment, but r²SCAN+rVV10 would make the whole slab a magnet. So that method ran without spin, and its energy includes rev-vdW-DF2's change with spin, of -4.42 eV.", "SiH3CH3* has a pose 0.40 eV lower in rev-vdW-DF2 that counts as broken, though its Si–H distance is only 2.05 Å, so its energy depends on where a bond is taken to end.", "In rev-vdW-DF2 2 of 4 starts of SiH3CH3* didn't stay as they were. The lowest of those became SiCH3* + 3 H*, 1.67 eV below the given state, which may be short-lived.", "On PET-MAD 38 of 40 starts of SiH3CH3* broke up, so it may split as it lands. Its state is only the lowest that stayed whole.", "The layer alone has a moment, but r²SCAN+rVV10 would make the whole slab a magnet. So that method ran without spin, and its energy includes rev-vdW-DF2's change with spin, of -4.89 eV."]}, "run_times": ["a search for a fragment's layers with the learned potential PET-MAD (124 atoms): 4,373 s on 16 vCPUs (AMD EPYC).", "anneals by molecular dynamics, and relaxations with a learned potential, and not DFT (120 atoms): 119 s on one shared H100.", "relaxations with a learned potential, and not DFT, 2 runs (120 to 128 atoms): 2 to 44 s each on one shared H100.", "rev-vdW-DF2 relaxation of a slab in our DFT code, 8 runs (120 to 128 atoms): 285 to 2,863 s each on 16 vCPUs (AMD EPYC, Intel Xeon).", "rev-vdW-DF2 single point on a slab in our DFT code, with a search for lower electronic states, 3 runs (120 to 128 atoms): 258 to 336 s each on 32 vCPUs (AMD EPYC).", "a search for a fragment's poses with the learned potential PET-MAD (128 atoms): 1,120 s on 16 vCPUs (Intel Xeon).", "r²SCAN+rVV10 single point on a slab in our DFT code, with a search for lower electronic states, 2 runs (120 to 128 atoms): 289 to 678 s each on 16 vCPUs (AMD EPYC, Intel Xeon).", "rev-vdW-DF2 single point on a slab in our DFT code, with a search for lower electronic states, 3 runs (120 to 128 atoms): 69 to 682 s each on 16 vCPUs (AMD EPYC, Intel Xeon).", "optB88-vdW single point on a slab in our DFT code, with a search for lower electronic states, 2 runs (120 to 128 atoms): 272 to 281 s each on 32 vCPUs (AMD EPYC).", "RPBE single point on a slab in our DFT code, with a search for lower electronic states, 2 runs (120 to 128 atoms): 314 to 736 s each on 32 vCPUs (AMD EPYC).", "rev-vdW-DF2 force constants of an adsorbate by finite differences in our DFT code, 2 runs (128 atoms): 909 to 1,192 s each on 16 vCPUs (AMD EPYC)."]}